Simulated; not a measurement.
{"formula": "Li4Ca2ThAs4", "space_group": "Immm", "property": "spin–orbit splittings at the band edges", "method": {"name": "r²SCAN with spin–orbit coupling", "program": "dft", "known_error": "In our tests on 11 semiconductors with no atom heavier than tellurium, r²SCAN's split-off energies were typically 5% under the measured ones (in Carrier and Wei, arXiv:cond-mat/0403409), while its gaps are usually too narrow, and its spin splittings have had only one test against measurement (Sakano et al., arXiv:1205.3005)."}, "notes": ["The bands, and so the gap, were made self-consistent with spin–orbit coupling, with no atom moved.", "The crystal has an inversion, which with time reversal keeps every level twofold, so no band's spins are split.", "Coordinates of k are in the reciprocal axes of the conventional cell."], "values": {"r²SCAN_gap_without_the_coupling_eV": 0.52, "r²SCAN_gap_with_the_coupling_eV": 0.5, "valence_top_at": "near k = (0.19, 0, 0)", "conduction_bottom_at": "Γ", "valence_spin_splitting_meV": 0, "valence_spin_splitting_coefficient_α_eV_Å": 0, "conduction_spin_splitting_meV": 0, "conduction_spin_splitting_coefficient_α_eV_Å": 0}, "structure": {"cell": {"a": 4.161, "b": 7.738, "c": 13.983}, "sites": [["Li", "8l", 0, 0.1898, 0.1798], ["Ca", "4i", 0, 0, 0.3831], ["Th", "2b", 0, 0.5, 0.5], ["As", "4g", 0, 0.2717, 0], ["As", "4j", 0.5, 0, 0.2215]], "relaxed_in": "r²SCAN", "starting_structure": "a calculated one, made by putting other elements into a structure from the Materials Project or the Crystallography Open Database and relaxing it with the learned potential PET-OMat"}, "ground_state": {"method": "r²SCAN", "program": "dft", "energy_above_hull_meV_per_atom": 22, "magnetic_order": "none"}, "notes_on_the_results": {"notes": ["Without the coupling, neither edge is a threefold level that lies clear of the other bands, so no split-off energy is given.", "The remaining notes are on the crystal's structure and ground state.", "At its size, the gap in r²SCAN is typically 20 to 40% too narrow, by our tests, and can be under half the real one."]}, "run_times": {"this_property": ["r²SCAN+SOC single point with band energies (11 atoms, 64 k-points, with a search for the band edges over many further k-points): 32 s on 16 vCPUs (Intel Xeon)."]}}